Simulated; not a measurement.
{"formula": "TaPd9Zn2", "space_group": "P4/mmm", "property": "plasma frequency and Fermi velocity", "method": {"name": "r²SCAN", "program": "The DFT code and BoltzTraP2 26.3.1", "known_error": "In our tests on 28 metals, its plasma frequencies missed the measured ones by 13% in the median and were mostly too high, most of all in the magnets Fe and FeSn, at 1.7 and 2.6 times the measured."}, "notes": ["BoltzTraP2 interpolated the bands from 1836 irreducible k-points. The sums over the Fermi surface are at 300 K, without spin–orbit coupling. The plasma frequency is Drude's, unscreened. All electrons are taken to have one mean free path λ, which isn't calculated. Correlations that make electrons heavier are left out."], "values": {"plasma_frequency_eV": 3.85, "rms_fermi_velocity_1e5_m_per_s": 3.65, "resistivity_times_mean_free_path_1e-16_ohm_m2": 14.3, "lowest_plasma_frequency_eV": 2.65, "highest_plasma_frequency_eV": 4.33, "resistivity_times_mean_free_path_along_best_axis_1e-16_ohm_m2": 12.1, "resistivity_times_mean_free_path_along_worst_axis_1e-16_ohm_m2": 22.0}, "structure": {"cell": {"a": 3.908, "c": 11.622}, "sites": [["Ta", "1a", 0, 0, 0], ["Pd", "1c", 0.5, 0.5, 0], ["Pd", "2e", 0, 0.5, 0.5], ["Pd", "2h", 0.5, 0.5, 0.3313], ["Pd", "4i", 0, 0.5, 0.1648], ["Zn", "2g", 0, 0, 0.3406]], "relaxed_in": "r²SCAN", "starting_structure": "a calculated one from the Alexandria database"}, "ground_state": {"method": "r²SCAN", "program": "dft", "energy_above_hull_meV_per_atom": 36, "magnetic_order": "none"}, "notes_on_the_results": {"notes": ["The plasma frequency is 4.33 eV in the ab plane and 2.65 along c, with a root mean square of 3.85. On their own k-mesh, these sums have 0.63 states per eV and atom at the Fermi level.", "The resistivity times λ is 12.1 × 10⁻¹⁶ Ω m² in the ab plane and 22.0 along c, with a harmonic mean of 14.3."]}, "run_times": {"this_property": ["r²SCAN single point with band energies (12 atoms, 256 k-points, bands at 56 k-points): 13 s on 4 vCPUs (AMD EPYC).", "r²SCAN single point with band energies, 10 runs (12 atoms, 256 k-points): from 11 s (bands at 300 k-points) to 25 s (bands at 320 k-points) on 16 vCPUs, summing to 3.5 min.", "BoltzTraP2, band interpolation and Boltzmann transport, 5 runs (12 atoms, 9 bands): from 4 s (56 irreducible k-points) to 27 s (1,836 irreducible k-points) on 4 vCPUs (AMD EPYC), summing to 50 s.", "Together these used 60 vCPU-minutes."]}}